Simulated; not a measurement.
{"material": "amorphous SiO₂/largely crystalline HfO₂ with an oxide layer of 50% La and 50% Pa", "family": "dipole layers between amorphous silica and largely crystalline hafnia", "design": {"dopant": "La", "codopant": "Pa", "share": 50}, "added_cations_1e14_per_cm2": {"La": 3.63, "Pa": 3.63}, "method": "Learned potentials made this structure. NEP89 quenched the two films, and PET-MAD relaxed them, and then, with every mass set to 25 u, melted the middle of the stack at 5000 K, held it at 3200 K for 4.5 ps, cooled it to 1400 K in 9 ps and then to 100 K, and relaxed it. r²SCAN at 500 eV (PAW, Γ point, dipole correction) then relaxed it for up to 12 steps, towards 0.12 eV/Å. Atoms tagged 0 stayed where the potentials put them, and those tagged 2 moved as one body. The undoped stacks' and crystalline oxides' values were calculated beforehand in the DFT code, with the same PAW files. A threshold shift is the vacuum step of a blank, which is the same stack with a layer of HfO₂, less this stack's.", "check_against_measurements": "This method missed its check: for six elements, differences between mean shifts were 0.32 V off, where 0.25 was allowed and predicting no change gives 0.44. That supports a large change's direction, and not its size. The other quantities are unchecked. No measured shift was compared for Pa.", "limits": "There is no silicon channel, gate metal or fixed charge, and the layer was put at the interface by hand. The potentials have no explicit long-range electrostatics. PET-MAD's energies favour large dipoles more than r²SCAN's do, so it probably exaggerates differences between layers. The slab's free faces can set its gap. The melt's height is fixed by an assumed volume for each oxide, which the added thickness mostly repeats.", "note": "This is one small glass. Its step scatters from glass to glass by 0.6 to 1.2 V, depending on the layer, so only the mean of many is a prediction. A state's shares are as the DFT code divides it among the atoms, and another division would give other shares.", "zero_of_the_shifts": "The blank only adds HfO₂ to HfO₂, which should shift nothing, yet its vacuum step lies 0.26 ± 0.05 V from that of the stack with no layer, for an unknown cause. So the zero of these shifts is unsure by about that much, and those from the blank were mostly more negative than the measured ones.", "threshold_shift_of_all_cells_V": {"mean": -0.387, "standard_error": 0.07, "cells": 128, "mean_from_the_stack_with_no_layer": -0.122}, "r2SCAN": {"vacuum_step_hafnia_less_silica_eV": -1.472, "slab_gap_eV": 3.31, "highest_filled_state_shares": {"O": 0.93, "Si": 0.03, "Hf": 0.0, "La": 0.01, "Pa": 0.03}, "lowest_empty_state_shares": {"O": 0.13, "Si": 0.0, "Hf": 0.02, "La": 0.0, "Pa": 0.85}, "threshold_shift_V": -0.029, "largest_force_left_eV_per_angstrom": 0.221, "dopants": {"La": {"effective_coordination_number": 6.25, "oxygen_bond_angstrom": 2.447, "share_of_its_oxygens_on_Si": 0.38, "share_of_its_oxygens_on_Hf": 0.54}, "Pa": {"effective_coordination_number": 5.25, "oxygen_bond_angstrom": 2.171, "share_of_its_oxygens_on_Si": 0.32, "share_of_its_oxygens_on_Hf": 0.5}}, "Si_O_Si_bridges": 42, "oxygens_on_one_Si": 12, "O_O_bonds": 0}, "structure_from_the_learned_potentials": {"cell_angstrom": [10.5, 10.5, 30.0], "elements": "O Si O O O O Si O O O Si O O O Si O O Si O Si O Si O O O Si O Si Si O Si Si O O O O Si O O O O O Si O O O O O Si Si Si Si O O O O O O O O Si O O Si Si Si O O Si O Si O O Hf O Hf Hf Hf Hf O Hf O Hf Hf O O Hf O Hf O Hf O Hf O O Hf O O O Hf O Hf O O O O O O O O O O Hf O O O O O O O O O O O Hf Hf Hf O Hf O O Hf O O O O Hf O Hf O Hf O O O O O La O O O O O O O La La O O O O O Pa Pa Pa Pa La O O", "tags": "010100001001101001000101011101000010001111011110110101011011111010010011112211221221121212112222111112212221122121222111122212211112121112222121111111111111111111111111", "positions_angstrom": [[2.121, 7.28, 5.285], [4.791, 0.083, 15.183], [10.264, 1.556, 8.02], [5.938, 4.601, 10.947], [2.691, 8.242, 7.774], [8.355, 8.876, 6.84], [4.831, 10.38, 6.169], [0.05, 10.174, 6.059], [0.607, 5.006, 13.947], [6.27, 8.581, 8.407], [0.687, 0.964, 6.796], [2.221, 9.339, 11.642], [1.543, 2.602, 9.884], [10.127, 7.461, 5.656], [1.375, 7.974, 11.428], [0.096, 8.623, 8.072], [5.405, 4.219, 6.435], [5.207, 5.829, 10.218], [1.073, 3.748, 7.625], [0.381, 2.865, 8.779], [3.674, 9.359, 5.59], [9.462, 4.028, 11.122], [3.021, 3.514, 5.762], [10.307, 8.13, 11.786], [0.8, 4.905, 5.301], [6.151, 0.459, 11.757], [6.269, 9.44, 18.788], [3.102, 0.199, 11.466], [0.868, 6.426, 5.869], [6.128, 1.909, 10.99], [1.425, 3.586, 6.05], [3.498, 0.993, 8.391], [4.831, 1.484, 5.695], [4.603, 10.494, 7.761], [10.25, 0.085, 13.698], [6.742, 6.724, 6.678], [9.913, 8.779, 6.61], [4.023, 2.496, 7.993], [3.309, 0.592, 9.92], [2.553, 3.988, 12.011], [8.025, 7.362, 12.684], [8.107, 3.473, 11.767], [6.857, 8.356, 6.922], [3.668, 5.864, 10.677], [2.138, 8.859, 15.173], [9.671, 3.621, 9.554], [8.286, 7.763, 10.078], [1.055, 6.288, 7.487], [3.064, 5.553, 12.137], [6.496, 3.318, 11.727], [1.317, 7.613, 8.377], [8.991, 7.163, 11.442], [0.813, 2.128, 5.646], [0.099, 3.193, 11.944], [2.126, 0.716, 7.539], [3.427, 0.524, 14.448], [2.201, 1.417, 12.131], [6.137, 9.443, 5.926], [6.706, 9.784, 10.766], [1.472, 7.388, 9.937], [6.777, 8.387, 9.949], [1.529, 2.808, 15.013], [5.79, 7.281, 10.602], [5.452, 5.758, 7.048], [0.309, 3.905, 15.115], [3.242, 7.932, 6.257], [4.287, 6.706, 6.441], [4.585, 0.066, 12.084], [4.372, 2.923, 6.45], [5.309, 5.519, 8.655], [1.594, 2.799, 11.497], [5.998, 3.256, 13.254], [9.747, 9.672, 18.94], [7.731, 5.805, 19.248], [2.528, 3.364, 22.694], [4.278, 4.778, 23.18], [4.014, 1.566, 17.893], [9.542, 3.188, 20.563], [4.278, 10.025, 23.193], [6.032, 5.89, 22.9], [5.909, 8.527, 20.595], [9.527, 3.36, 22.698], [0.778, 4.775, 23.18], [2.65, 8.366, 20.652], [0.327, 4.896, 16.401], [2.528, 0.638, 22.897], [9.542, 8.371, 20.518], [4.277, 8.651, 24.665], [9.755, 8.494, 17.07], [7.774, 3.403, 24.652], [6.102, 3.262, 20.56], [9.235, 4.46, 19.012], [9.529, 2.109, 24.282], [2.527, 8.612, 22.71], [4.274, 3.406, 24.651], [0.779, 10.024, 23.193], [7.626, 7.283, 20.637], [7.755, 4.56, 21.076], [10.063, 7.676, 15.171], [2.408, 3.398, 20.603], [4.295, 9.704, 21.128], [7.78, 4.776, 23.183], [0.777, 6.21, 24.711], [2.714, 1.765, 19.399], [4.278, 0.967, 24.71], [6.025, 3.366, 22.696], [6.025, 8.613, 22.71], [6.544, 6.79, 17.857], [7.803, 2.044, 20.637], [0.778, 0.966, 24.712], [0.781, 3.404, 24.65], [2.923, 5.587, 15.848], [2.528, 7.357, 24.289], [2.342, 9.525, 19.061], [7.783, 6.21, 24.713], [9.528, 0.633, 22.902], [6.03, 0.638, 22.899], [0.868, 7.371, 20.447], [7.819, 9.828, 20.939], [2.227, 0.653, 17.021], [0.714, 4.541, 21.009], [9.529, 5.888, 22.895], [9.526, 8.609, 22.708], [4.278, 6.211, 24.709], [2.681, 9.054, 17.115], [7.776, 10.023, 23.195], [6.028, 2.114, 24.28], [9.265, 7.188, 18.68], [0.909, 0.615, 19.491], [10.344, 10.252, 16.418], [7.914, 8.795, 16.381], [2.529, 2.114, 24.279], [5.603, 1.752, 19.204], [2.527, 5.89, 22.895], [6.208, 4.482, 19.026], [4.295, 4.073, 21.085], [6.018, 8.535, 16.996], [7.778, 0.964, 24.715], [9.53, 7.356, 24.289], [0.778, 8.651, 24.665], [6.03, 7.359, 24.291], [4.305, 7.322, 20.137], [7.773, 8.65, 24.666], [4.144, 7.723, 17.102], [4.551, 10.266, 16.857], [6.567, 4.008, 15.796], [4.445, 5.438, 17.834], [9.53, 5.643, 11.192], [7.661, 1.323, 17.039], [5.737, 9.296, 14.946], [4.023, 3.216, 16.968], [7.072, 0.565, 13.087], [1.198, 7.623, 17.3], [5.484, 1.539, 15.355], [3.927, 3.553, 14.621], [8.282, 9.155, 13.973], [9.446, 3.046, 14.944], [3.956, 5.548, 13.432], [9.76, 1.754, 18.972], [0.772, 2.043, 20.9], [1.961, 6.782, 12.389], [7.802, 0.672, 18.933], [1.423, 6.674, 15.037], [7.386, 2.481, 14.993], [1.201, 0.529, 14.943], [0.689, 5.652, 18.633], [2.634, 4.601, 19.049], [0.712, 9.851, 21.075]]}, "structure_after_r2SCAN": {"cell_angstrom": [10.5, 10.5, 30.0], "elements": "O Si O O O O Si O O O Si O O O Si O O Si O Si O Si O O O Si O Si Si O Si Si O O O O Si O O O O O Si O O O O O Si Si Si Si O O O O O O O O Si O O Si Si Si O O Si O Si O O Hf O Hf Hf Hf Hf O Hf O Hf Hf O O Hf O Hf O Hf O Hf O O Hf O O O Hf O Hf O O O O O O O O O O Hf O O O O O O O O O O O Hf Hf Hf O Hf O O Hf O O O O Hf O Hf O Hf O O O O O La O O O O O O O La La O O O O O Pa Pa Pa Pa La O O", "tags": "010100001001101001000101011101000010001111011110110101011011111010010011112211221221121212112222111112212221122121222111122212211112121112222121111111111111111111111111", "positions_angstrom": [[2.121, 7.28, 5.285], [4.164, -0.134, 15.21], [10.264, 1.556, 8.02], [5.839, 4.525, 10.956], [2.691, 8.242, 7.774], [8.355, 8.876, 6.84], [4.831, 10.38, 6.169], [0.05, 10.174, 6.059], [-0.086, 4.871, 14.006], [6.27, 8.581, 8.407], [0.687, 0.964, 6.796], [2.093, 9.277, 11.594], [1.544, 2.65, 9.892], [10.127, 7.461, 5.656], [1.307, 7.867, 11.443], [0.096, 8.623, 8.072], [5.405, 4.219, 6.435], [5.141, 5.77, 10.222], [1.073, 3.748, 7.625], [0.381, 2.865, 8.779], [3.674, 9.359, 5.59], [9.364, 3.985, 11.065], [3.021, 3.514, 5.762], [10.246, 8.011, 11.831], [0.8, 4.905, 5.301], [5.951, 0.387, 11.822], [5.488, 9.224, 18.93], [2.948, 0.15, 11.45], [0.868, 6.426, 5.869], [5.969, 1.828, 11.055], [1.425, 3.586, 6.05], [3.498, 0.993, 8.391], [4.831, 1.484, 5.695], [4.603, 10.494, 7.761], [9.474, -0.136, 14.19], [6.742, 6.724, 6.678], [9.913, 8.779, 6.61], [4.023, 2.496, 7.993], [3.269, 0.566, 9.92], [2.434, 3.955, 12.13], [7.892, 7.23, 12.668], [8.016, 3.362, 11.642], [6.857, 8.356, 6.922], [3.592, 5.786, 10.678], [1.378, 8.629, 15.267], [9.644, 3.615, 9.505], [8.218, 7.783, 10.109], [1.055, 6.288, 7.487], [3.038, 5.51, 12.169], [6.414, 3.249, 11.738], [1.317, 7.613, 8.377], [8.902, 7.115, 11.449], [0.813, 2.128, 5.646], [-0.004, 3.156, 11.9], [2.126, 0.716, 7.539], [2.767, 0.067, 14.441], [2.039, 1.366, 12.1], [6.137, 9.443, 5.926], [6.535, 9.718, 10.843], [1.426, 7.327, 9.936], [6.693, 8.357, 9.968], [1.009, 2.626, 14.937], [5.713, 7.23, 10.601], [5.452, 5.758, 7.048], [-0.217, 3.698, 15.137], [3.242, 7.932, 6.257], [4.287, 6.706, 6.441], [4.389, 0.012, 12.161], [4.372, 2.923, 6.45], [5.309, 5.519, 8.655], [1.504, 2.788, 11.504], [5.964, 3.184, 13.283], [8.864, 9.472, 19.154], [6.935, 5.583, 19.335], [1.728, 3.097, 22.822], [3.479, 4.512, 23.308], [3.316, 1.449, 17.966], [8.75, 2.952, 20.68], [3.478, 9.759, 23.321], [5.233, 5.624, 23.027], [5.119, 8.312, 20.728], [8.727, 3.094, 22.826], [-0.022, 4.509, 23.308], [1.854, 8.179, 20.759], [-0.12, 4.662, 16.453], [1.728, 0.372, 23.025], [8.743, 8.125, 20.67], [3.477, 8.385, 24.793], [9.101, 8.287, 17.289], [6.974, 3.136, 24.78], [5.316, 3.062, 20.688], [8.42, 4.223, 19.107], [8.729, 1.843, 24.409], [1.728, 8.345, 22.838], [3.475, 3.14, 24.778], [-0.02, 9.757, 23.321], [6.82, 7.039, 20.73], [6.973, 4.319, 21.192], [9.289, 7.447, 15.427], [1.624, 3.148, 20.701], [3.502, 9.486, 21.254], [6.98, 4.509, 23.311], [-0.022, 5.943, 24.838], [1.877, 1.575, 19.39], [3.479, 0.7, 24.838], [5.226, 3.099, 22.824], [5.226, 8.347, 22.838], [5.829, 6.58, 17.879], [7.012, 1.811, 20.748], [-0.021, 0.699, 24.839], [-0.019, 3.138, 24.778], [2.392, 5.509, 15.645], [1.729, 7.09, 24.417], [1.576, 9.368, 19.158], [6.984, 5.943, 24.841], [8.728, 0.366, 23.03], [5.231, 0.372, 23.027], [0.09, 7.155, 20.539], [6.983, 9.575, 21.096], [1.763, 0.584, 16.882], [-0.08, 4.286, 21.103], [8.73, 5.622, 23.023], [8.727, 8.343, 22.836], [3.478, 5.944, 24.837], [1.905, 8.919, 17.214], [6.977, 9.757, 23.323], [5.229, 1.847, 24.408], [8.529, 6.959, 18.811], [0.078, 0.376, 19.599], [10.216, 9.885, 16.992], [7.284, 8.799, 16.664], [1.729, 1.848, 24.407], [4.878, 1.551, 19.325], [1.727, 5.624, 23.022], [5.355, 4.336, 19.182], [3.495, 3.801, 21.22], [5.321, 8.368, 17.105], [6.979, 0.698, 24.843], [8.73, 7.09, 24.417], [-0.021, 8.385, 24.793], [5.23, 7.092, 24.418], [3.502, 7.124, 20.23], [6.974, 8.384, 24.794], [3.422, 7.638, 17.241], [3.986, 10.184, 16.904], [5.887, 3.688, 15.846], [3.635, 5.318, 17.898], [9.404, 5.595, 11.149], [6.876, 1.121, 17.145], [5.127, 9.059, 15.04], [3.384, 3.07, 17.015], [6.782, 0.439, 13.216], [0.584, 7.296, 17.398], [4.848, 1.328, 15.079], [3.589, 3.557, 14.614], [7.579, 8.834, 14.156], [8.929, 2.806, 15.13], [4.046, 5.441, 13.37], [8.943, 1.536, 19.094], [-0.016, 1.791, 21.012], [1.888, 6.689, 12.44], [6.992, 0.455, 19.065], [0.702, 6.514, 15.137], [6.852, 2.204, 15.09], [0.651, 0.38, 15.058], [-0.096, 5.384, 18.755], [1.882, 4.385, 19.169], [-0.061, 9.606, 21.198]]}, "run_times": ["melt and quench of 2 cells with the learned potential PET-MAD, 64 runs (168 atoms): 1,933 to 6,230 s each on 4 vCPUs (AMD EPYC, Intel Xeon).", "r²SCAN relaxation, 128 runs (168 atoms): 371 to 2,107 s each on 16 vCPUs (AMD EPYC, Intel Xeon).", "HSE06 single point, 4 runs (168 atoms): 621 to 896 s each on 16 vCPUs (AMD EPYC, Intel Xeon)."]}